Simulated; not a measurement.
{"formula": "ThCl4", "space_group": "I4_1/amd", "property": "electric field gradients and quadrupole couplings", "method": {"name": "r²SCAN+rVV10", "program": "dft", "known_error": "In our tests on 74 crystals, 83 quadrupole couplings of various elements lay typically 10% from the measured ones, and within 25% four times in five, though small ones can be far off."}, "notes": ["The gradients are for atoms at rest. Vzz is the tensor's principal value of largest size. A coupling is the size of eQVzz/h, for the isotope's tabulated quadrupole moment Q (Stone, IAEA, INDC(NDS)-0833, 2021).", "Spin–orbit coupling is left out, which can move the gradients at and beside Th. In our tests it moved some heavy elements' by next to nothing, and Bi's in Bi₂Se₃ by over half.", "We haven't compared a gradient at Th with measurement, so the known error doesn't cover it.", "The remaining notes are on the crystal's structure and ground state.", "A real form can lie above another if it is made at high pressure or temperature. DFT can also misrank two forms, as r²SCAN puts rutile above anatase, and hcp Co above bcc.", "The gap of a halide in r²SCAN+rVV10 is typically 25 to 35% too narrow, by our tests.", "With spin–orbit coupling a gap in r²SCAN+rVV10 is usually too narrow, so it needn't be nearer the real one than the gap without."], "values": {"sites": {"Th": {"Vzz_1e21_V_per_m2": 17.8, "asymmetry": 0.0, "isotope": "229Th", "quadrupole_coupling_size_MHz": 1341, "highest_NQR_line_MHz": 402}, "Cl": {"Vzz_1e21_V_per_m2": 5.5, "asymmetry": 0.17, "Vzz_axis": "at 41° to its shortest bond (to Th)", "isotope": "35Cl", "quadrupole_coupling_size_MHz": 10.9, "highest_NQR_line_MHz": 5.45}}}, "structure": {"origin_choice": 2, "cell": {"a": 8.508, "c": 7.46}, "sites": [["Th", "4a", 0, 0.75, 0.125], ["Cl", "16h", 0, 0.0629, 0.2024]], "relaxed_in": "r²SCAN+rVV10", "starting_structure": "a measured one from the Crystallography Open Database"}, "ground_state": {"method": "r²SCAN+rVV10", "program": "dft", "energy_above_hull_meV_per_atom": 14, "magnetic_order": "none"}, "notes_on_the_results": {"notes": ["By Löwdin's projections, Cl's p orbital along the axis of Vzz holds 1.71 electrons, and the two across it 1.82 each on average. These counts move charge from anions to cations, so they compare only between sites with like neighbours, and to about 0.03 electron. In our tests an imbalance of under 0.2 electron followed the gradient poorly.", "The remaining notes are on the crystal's structure and ground state.", "The crystal lies 14 meV per atom above another structure of this formula, one from the Materials Project in space group I4_1/a."]}, "run_times": {"this_property": ["r²SCAN+rVV10 single point with electric field gradients (10 atoms, 144 k-points): 14 s on 4 vCPUs (AMD EPYC).", "r²SCAN+rVV10 single point (10 atoms, 144 k-points): 16 s on 4 vCPUs (AMD EPYC).", "Together these used 2.0 vCPU-minutes."]}}